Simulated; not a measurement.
{"formula": "HfTaMoO6", "space_group": "P-31c", "property": "orbital make-up of the electronic states", "method": {"name": "r²SCAN+U (U = 2.7 eV on Mo), with Löwdin's projections of the states", "program": "our DFT code", "known_error": "In our tests on eleven compounds of Cr to Ni, VASP's U, which acts on other orbitals than our DFT code's, gave the d states 1 to 9 points more of the valence edge, in one made the lowest empty state another band's, and moved the d states' centre up by up to 0.4 eV and the anion's p down by up to 0.6 in the five where those were compared, while another choice of orbitals often changes a share by 10 to 60% of itself."}, "notes": ["Our DFT code projects the states on free atoms' orbitals, made orthogonal by Löwdin's method, and our own script averages over energy, so counts and shares are approximate.", "A shell's centre is the mean energy of the middle 80% of its filled states, over all its element's atoms, and its marks are the means around their 10% and 90% points. Its count includes its share of the bonds, so a formally empty shell has one too.", "What a shell has below the lowest energy that is counted, as in the 2s bands of N, O and F, is left out, so its count can be short.", "Energies are from the valence-band top, and states are counted down to −12 eV. A shell may have gaps between its marks, so its centre is a mean and needn't be a level. Weight in a distant band can pull a mark far out, and the centre too.", "The U lowers the filled states of the shell that it acts on and raises the empty ones, so these figures depend on its size.", "The shares of the highest filled and the lowest empty state are means over any states that are degenerate with them. Those within 0.3 eV can differ, since a flatter band nearby can outweigh that state.", "The rest of the states lies in shells that aren't named, such as most elements' outer s, or in no orbital, as between the atoms. Most metals' empty p shells aren't projected on, so their neighbours' counts and shares take in part of that weight.", "These states are calculated without spin–orbit coupling, which would split Hf 5d and Ta 5d.", "The remaining notes are on the crystal's structure and ground state.", "The gap in r²SCAN+U may be too narrow, but a U on Mo or W can also open a gap in a crystal that is really a metal.", "r²SCAN+U can choose the wrong magnetic order, or give one to a crystal that really has none."], "values": {"filled_shells": {"Hf 5d": {"electrons_per_atom": 1.7, "centre_eV": -4.33, "lower_mark_eV": -5.8, "upper_mark_eV": -2.0}, "Ta 5d": {"electrons_per_atom": 2.3, "centre_eV": -4.78, "lower_mark_eV": -5.9, "upper_mark_eV": -2.4}, "Mo 4d": {"electrons_per_atom": 4.0, "centre_eV": -2.35, "lower_mark_eV": -5.5, "upper_mark_eV": -0.1}, "O 2p": {"electrons_per_atom": 4.9, "centre_eV": -3.44, "lower_mark_eV": -5.6, "upper_mark_eV": -1.6}}, "shares_within_0.3_eV_of_the_valence_band_top_percent": {"Mo 4d": 50, "O 2p": 43, "Ta 5d": 2, "Hf 5d": 2, "the rest": 2}, "shares_within_0.3_eV_of_the_conduction_band_bottom_percent": {"Ta 5d": 44, "Mo 4d": 22, "Hf 5d": 16, "O 2p": 12, "the rest": 5}, "shares_of_the_highest_filled_state_percent": {"O 2p": 49, "Mo 4d": 46, "Ta 5d": 2, "Hf 5d": 1, "the rest": 2}, "shares_of_the_lowest_empty_state_percent": {"Ta 5d": 45, "Mo 4d": 26, "Hf 5d": 18, "O 2p": 7, "the rest": 4}}, "structure": {"cell": {"a": 5.299, "c": 8.934}, "sites": [["Hf", "2c", "1/3", "2/3", 0.25], ["Ta", "2d", "2/3", "1/3", 0.25], ["Mo", "2b", 0, 0, 0], ["O", "12i", 0.0133, 0.3512, 0.6315]], "relaxed_in": "r²SCAN+U (U = 2.7 eV on Mo)", "starting_structure": "a calculated one from the Alexandria database"}, "ground_state": {"method": "r²SCAN+U", "program": "our DFT code", "energy_above_hull_meV_per_atom": 101, "magnetic_order": "antiferromagnetic"}, "run_times": {"this_property": ["Our DFT code, r²SCAN+U single point with density of states (18 atoms, 108 k-points, 1,008-point k-mesh for the density of states, spin-polarised): 68 s on 16 vCPUs (Intel Xeon)."]}}